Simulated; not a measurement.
{"formula": "Ba3SnO", "space_group": "Pm-3m", "property": "core-level binding energy in X-ray photoemission", "of": {"line": "Sn 3d5/2"}, "method": {"name": "HSE06 without the valence electrons' spin–orbit coupling, with a core electron lifted to the Fermi level on one atom in a supercell of 40 atoms, and the valence electrons relaxed (ΔSCF)", "program": "dft", "known_error": "In our tests without moments, this calculation in HSE06 put 15 measured lines of elements past Ti too low by 0.4 to 2.8 eV, so only differences between one element's crystals should be set against measurements."}, "notes": ["The energies are the calculation's own, with no measured line to set their scale. In the supercell, the DFT code's search for a lower state of the electrons was off. Satellites, vibrations and surfaces are left out."], "caution": "Some of these results are doubtful; see the notes after them.", "values": {"binding_energy_from_the_fermi_level_eV": 481.39, "counted_from": "the Fermi level"}, "structure": {"cell": {"a": 5.436}, "sites": [["Ba", "3c", 0, 0.5, 0.5], ["Sn", "1a", 0, 0, 0], ["O", "1b", 0.5, 0.5, 0.5]], "relaxed_in": "r²SCAN+rVV10", "starting_structure": "a measured one from the Crystallography Open Database"}, "ground_state": {"method": "r²SCAN+rVV10", "program": "dft", "energy_above_hull_meV_per_atom": 0, "magnetic_order": "none"}, "notes_on_the_results": {"notes": ["The crystal has few states at the Fermi level, so the lifted electron may raise that level in the supercell, and the energy with it. In r²SCAN such crystals' lines lay up to 0.8 eV above those with the electron taken out.", "The same calculation in plain r²SCAN gives 483.75 eV. Part of that difference is the core's own, and alike in all of the element's crystals.", "The energies include −0.10 eV, by which a finer search of the k-points moves their zero in the ground state's own functional.", "The remaining notes are on the crystal's structure and ground state.", "The ground state's bands, in r²SCAN+rVV10, touch or overlap only slightly, and that functional can close a real gap."]}, "run_times": {"this_property": ["HSE06 single point (5 atoms, 6×6×6 k-mesh): 33 s on 16 vCPUs (AMD EPYC).", "HSE06 ΔSCF core-level binding energy from a ground state and a spin-polarised core-hole run (40 atoms, 3×3×3 k-mesh): 13 min on 32 vCPUs (AMD EPYC).", "r²SCAN+rVV10 single point (5 atoms, 6×6×6 k-mesh): 7 s on 4 vCPUs (AMD EPYC).", "r²SCAN single point (5 atoms, 6×6×6 k-mesh): 5 s on 4 vCPUs (AMD EPYC).", "r²SCAN ΔSCF core-level binding energy from a ground state and a spin-polarised core-hole run (40 atoms, 3×3×3 k-mesh): 47 s on 16 vCPUs (AMD EPYC).", "Together these used 7.4 vCPU-hours."]}}